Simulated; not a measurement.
{"formula": "InCrSeF2", "space_group": "P4/mmm", "property": "orbital make-up of the electronic states", "method": {"name": "r²SCAN, with Löwdin's projections of the states", "program": "our DFT code", "known_error": "In our tests on 61 crystals, our DFT code and VASP agreed within 0.05 eV on a centre and 1 point on a share nine times in ten, but another choice of orbitals often changes a share by 10 to 60% of itself, and typically moves a centre by 0.1 eV, or by 0.3 for an early metal's d and 0.7 for a metal's p."}, "notes": ["Our DFT code projects the states on free atoms' orbitals, made orthogonal by Löwdin's method, and our own script averages over energy, so counts and shares are approximate.", "A shell's centre is the mean energy of the middle 80% of its filled states, over all its element's atoms, and its marks are the means around their 10% and 90% points. Its count includes its share of the bonds, so a formally empty shell has one too.", "What a shell has below the lowest energy that is counted, as in the 2s bands of N, O and F, is left out, so its count can be short.", "Energies are from the Fermi level, and states are counted down to −12 eV, or −17 for In 5s. A shell may have gaps between its marks, so its centre is a mean and needn't be a level. Weight in a distant band can pull a mark far out, and the centre too.", "Densities of states are of both spins, and are converged to about 5%, except beside narrow peaks and in dips. Those at the Fermi level are averaged over about 0.1 eV, so beside a steep edge they take in its tail.", "The rest of the states lies in shells that aren't named, such as most elements' outer s, or in no orbital, as between the atoms. Most metals' empty p shells aren't projected on, so their neighbours' counts and shares take in part of that weight.", "These states are calculated without spin–orbit coupling, which would split In 5p and Se 4p.", "The remaining notes are on the crystal's structure and ground state.", "Without a U, r²SCAN can turn an insulating oxide or halide with moments into a metal.", "r²SCAN can give a metal moments that are too large, or that the real one lacks, and can choose the wrong order."], "structure": {"cell": {"a": 4.016, "c": 5.492}, "sites": [["In", "1a", 0, 0, 0], ["Cr", "1d", 0.5, 0.5, 0.5], ["Se", "1c", 0.5, 0.5, 0], ["F", "2e", 0, 0.5, 0.5]], "relaxed_in": "r²SCAN", "starting_structure": "a calculated one from the Alexandria database"}, "values": {"filled_shells": {"In 5s": {"electrons_per_atom": 1.5, "centre_eV": -4.48, "lower_mark_eV": -8.4, "upper_mark_eV": -0.7}, "In 5p": {"electrons_per_atom": 0.9, "centre_eV": -4.08, "lower_mark_eV": -6.9, "upper_mark_eV": -0.9}, "Cr 3d": {"electrons_per_atom": 4.3, "centre_eV": -2.7, "lower_mark_eV": -7.1, "upper_mark_eV": -1.0}, "Se 4p": {"electrons_per_atom": 4.5, "centre_eV": -4.07, "lower_mark_eV": -6.5, "upper_mark_eV": -1.8}, "F 2p": {"electrons_per_atom": 5.6, "centre_eV": -6.69, "lower_mark_eV": -8.0, "upper_mark_eV": -5.2}}, "states_at_the_fermi_level_per_eV_per_atom": 0.29, "mean_states_per_eV_per_atom_in_ranges_from_the_fermi_level": {"−1.5 to 0 eV": 0.2, "−0.3 to 0 eV": 0.28, "0 to 0.3 eV": 0.3, "0 to 1.5 eV": 0.24}, "shares_at_the_fermi_level_percent": {"Cr 3d": 41, "Se 4p": 24, "In 5s": 19, "In 5p": 7, "F 2p": 2, "the rest": 7}, "states_at_the_fermi_level_per_eV_per_atom_of_its_element": {"In 5s": 0.27, "In 5p": 0.11, "Cr 3d": 0.6, "Se 4p": 0.35, "F 2p": 0.016}}, "ground_state": {"method": "r²SCAN", "program": "our DFT code", "energy_above_hull_meV_per_atom": 157, "magnetic_order": "ferromagnetic"}, "notes_on_the_results": {"notes": ["Within 1.5 eV of the Fermi level the density of states, per eV and atom and averaged over about 0.1 eV, is highest (0.33) at +0.35 eV. It stays above half of that from −1.43 to +1.38 eV. Within 1.5 eV of the Fermi level it is lowest (0.16) at the lower end of that range."]}, "run_times": {"this_property": ["Our DFT code, r²SCAN single point with density of states (5 atoms, 567 k-points, 3,072-point k-mesh for the density of states, spin-polarised): 16 s on 16 vCPUs (AMD EPYC)."]}}